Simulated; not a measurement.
{"series": "Tl on In in InP", "what_changes": "the dopant's concentration, and with it the shape of its ordered array", "about": "These values are gathered from the members' own records, and the series may have further members that aren't given here. A pair of members is compared in the methods that have both. The methods disagree on it if two put it in opposite orders, each by more than any stated margin, and it's otherwise too close to tell if one is within that margin. Signs are counted likewise. A percentage is null where the mean size is within the margin. Agreement between methods doesn't show that they're right.", "quantities": [{"quantity": "free electrons for each dopant, with holes negative", "methods_and_checks": ["Plane-wave PAW calculations in VASP 6.6.1 (our patched build) of ordered supercells with the undoped lattice, on r²SCAN's structures (with rVV10 in a layered host), with no spin–orbit coupling. Our own script unfolds their bands onto the host's."], "members": [{"member": "1.56% of the In sites (3.1×10²⁰ cm⁻³)", "r²SCAN": 0.0, "TASK": 0.0, "LAK": 0.0}, {"member": "3.12% of the In sites (6.1×10²⁰ cm⁻³)", "HSE06": 0.0, "r²SCAN": 0.0, "TASK": 0.0, "LAK": 0.0}, {"member": "6.25% of the In sites (1.2×10²¹ cm⁻³)", "HSE06": 0.0, "r²SCAN": 0.0, "TASK": 0.0, "LAK": 0.0}], "agreement": {"margin": 0.15, "all methods": {"on_each_member's_sign": {"agree": 0, "disagree": 0, "too_close_to_tell": 3}, "on_each_pair's_order": {"agree": 0, "disagree": 0, "too_close_to_tell": 3}}, "TASK against r²SCAN": {"on_each_member's_sign": {"agree": 0, "disagree": 0, "too_close_to_tell": 3}, "on_each_pair's_order": {"agree": 0, "disagree": 0, "too_close_to_tell": 3}, "mean_difference": 0.0, "mean_absolute_difference_as_percent_of_the_mean_size": null, "mean_absolute_difference_in_changes_between_members_as_percent_of_their_mean_size": null}, "LAK against r²SCAN": {"on_each_member's_sign": {"agree": 0, "disagree": 0, "too_close_to_tell": 3}, "on_each_pair's_order": {"agree": 0, "disagree": 0, "too_close_to_tell": 3}, "mean_difference": 0.0, "mean_absolute_difference_as_percent_of_the_mean_size": null, "mean_absolute_difference_in_changes_between_members_as_percent_of_their_mean_size": null}, "HSE06 against r²SCAN": {"on_each_member's_sign": {"agree": 0, "disagree": 0, "too_close_to_tell": 2}, "on_each_pair's_order": {"agree": 0, "disagree": 0, "too_close_to_tell": 1}, "mean_difference": 0.0, "mean_absolute_difference_as_percent_of_the_mean_size": null, "mean_absolute_difference_in_changes_between_members_as_percent_of_their_mean_size": null}}}, {"quantity": "the gap between the cell's own filled and empty bands, at the undoped lattice, in eV", "methods_and_checks": ["Plane-wave PAW calculations in VASP 6.6.1 (our patched build) of ordered supercells with the undoped lattice, on r²SCAN's structures (with rVV10 in a layered host), with no spin–orbit coupling. Our own script unfolds their bands onto the host's. It's over the k-points that were run, and counts the dopant's own bands. It's negative where they overlap, and isn't given where the carriers are clearly free or a band is partly filled. "], "members": [{"member": "1.56% of the In sites (3.1×10²⁰ cm⁻³)", "r²SCAN": 1.045, "TASK": 1.756, "LAK": 1.556}, {"member": "3.12% of the In sites (6.1×10²⁰ cm⁻³)", "HSE06": 1.334, "r²SCAN": 1.014, "TASK": 1.704, "LAK": 1.515}, {"member": "6.25% of the In sites (1.2×10²¹ cm⁻³)", "HSE06": 1.279, "r²SCAN": 0.963, "TASK": 1.641, "LAK": 1.453}], "agreement": {"margin": 0.01, "all methods": {"on_each_member's_sign": {"agree": 3, "disagree": 0}, "on_each_pair's_order": {"agree": 3, "disagree": 0}}, "TASK against r²SCAN": {"on_each_member's_sign": {"agree": 3, "disagree": 0}, "on_each_pair's_order": {"agree": 3, "disagree": 0}, "mean_difference": 0.693, "mean_absolute_difference_as_percent_of_the_mean_size": 68.8, "mean_absolute_difference_in_changes_between_members_as_percent_of_their_mean_size": 40.2}, "LAK against r²SCAN": {"on_each_member's_sign": {"agree": 3, "disagree": 0}, "on_each_pair's_order": {"agree": 3, "disagree": 0}, "mean_difference": 0.501, "mean_absolute_difference_as_percent_of_the_mean_size": 49.7, "mean_absolute_difference_in_changes_between_members_as_percent_of_their_mean_size": 25.6}, "HSE06 against r²SCAN": {"on_each_member's_sign": {"agree": 2, "disagree": 0}, "on_each_pair's_order": {"agree": 1, "disagree": 0}, "mean_difference": 0.318, "mean_absolute_difference_as_percent_of_the_mean_size": 32.2, "mean_absolute_difference_in_changes_between_members_as_percent_of_their_mean_size": 7.8}}}, {"quantity": "the change in the gap between the host's band edges, at the undoped lattice, in eV", "methods_and_checks": ["Plane-wave PAW calculations in VASP 6.6.1 (our patched build) of ordered supercells with the undoped lattice, on r²SCAN's structures (with rVV10 in a layered host), with no spin–orbit coupling. Our own script unfolds their bands onto the host's. None of these functionals has the carriers' dynamical screening, which narrows a real doped crystal's gap, and only the hybrid has part of their exchange. The gap's narrowing by carriers missed our check: for Si in β-Ga₂O₃ and Zn in GaAs, HSE06 gave only about 12% of that inferred from measurements, and the meta-GGAs about 5%. For 11 isovalent dopants in tetrahedral hosts and In₂O₃, HSE06's change of gap, with the lattice free, always had the measured sign, and a median error of 0.02 eV, or 18% (15 to 34% in the meta-GGAs). It missed our check on the differences between one host's dopants. The array's shape matters. For 147 dopants in two shapes of cell, scaled to one concentration, r²SCAN's change of gap differed by a median of 0.012 eV (28% of it), and for one in ten by over 0.04 eV, or more than its own size. The edges are the host's own, at Γ and at Γ, and each is the mean of any states that the dopant splits, at one k-point of the cell. Its own states, a split-off one or another valley may lie further into the gap."], "members": [{"member": "1.56% of the In sites (3.1×10²⁰ cm⁻³)", "r²SCAN": -0.032, "TASK": -0.058, "LAK": -0.044}, {"member": "3.12% of the In sites (6.1×10²⁰ cm⁻³)", "HSE06": -0.059, "r²SCAN": -0.062, "TASK": -0.11, "LAK": -0.084}, {"member": "6.25% of the In sites (1.2×10²¹ cm⁻³)", "HSE06": -0.11, "r²SCAN": -0.113, "TASK": -0.173, "LAK": -0.145}], "agreement": {"margin": 0.01, "all methods": {"on_each_member's_sign": {"agree": 3, "disagree": 0}, "on_each_pair's_order": {"agree": 3, "disagree": 0}}, "TASK against r²SCAN": {"on_each_member's_sign": {"agree": 3, "disagree": 0}, "on_each_pair's_order": {"agree": 3, "disagree": 0}, "mean_difference": -0.0447, "mean_absolute_difference_as_percent_of_the_mean_size": 64.7, "mean_absolute_difference_in_changes_between_members_as_percent_of_their_mean_size": 42.0}, "LAK against r²SCAN": {"on_each_member's_sign": {"agree": 3, "disagree": 0}, "on_each_pair's_order": {"agree": 3, "disagree": 0}, "mean_difference": -0.022, "mean_absolute_difference_as_percent_of_the_mean_size": 31.9, "mean_absolute_difference_in_changes_between_members_as_percent_of_their_mean_size": 24.7}, "HSE06 against r²SCAN": {"on_each_member's_sign": {"agree": 2, "disagree": 0}, "on_each_pair's_order": {"agree": 1, "disagree": 0}, "mean_difference": 0.003, "mean_absolute_difference_as_percent_of_the_mean_size": 3.4, "mean_absolute_difference_in_changes_between_members_as_percent_of_their_mean_size": 0.0}}}, {"quantity": "the change in the gap once the lattice is free, in eV", "methods_and_checks": ["Plane-wave PAW calculations in VASP 6.6.1 (our patched build) of ordered supercells with the undoped lattice, on r²SCAN's structures (with rVV10 in a layered host), with no spin–orbit coupling. Our own script unfolds their bands onto the host's. None of these functionals has the carriers' dynamical screening, which narrows a real doped crystal's gap, and only the hybrid has part of their exchange. The gap's narrowing by carriers missed our check: for Si in β-Ga₂O₃ and Zn in GaAs, HSE06 gave only about 12% of that inferred from measurements, and the meta-GGAs about 5%. For 11 isovalent dopants in tetrahedral hosts and In₂O₃, HSE06's change of gap, with the lattice free, always had the measured sign, and a median error of 0.02 eV, or 18% (15 to 34% in the meta-GGAs). It missed our check on the differences between one host's dopants. The array's shape matters. For 147 dopants in two shapes of cell, scaled to one concentration, r²SCAN's change of gap differed by a median of 0.012 eV (28% of it), and for one in ten by over 0.04 eV, or more than its own size. The edges are the host's own, at Γ and at Γ, and each is the mean of any states that the dopant splits, at one k-point of the cell. Its own states, a split-off one or another valley may lie further into the gap. To that is added the undoped host's change of gap, in r²SCAN, under the strain that would free the doped cell."], "members": [{"member": "1.56% of the In sites (3.1×10²⁰ cm⁻³)", "r²SCAN": -0.038, "TASK": -0.064, "LAK": -0.05}, {"member": "3.12% of the In sites (6.1×10²⁰ cm⁻³)", "HSE06": -0.071, "r²SCAN": -0.073, "TASK": -0.121, "LAK": -0.096}, {"member": "6.25% of the In sites (1.2×10²¹ cm⁻³)", "HSE06": -0.133, "r²SCAN": -0.136, "TASK": -0.196, "LAK": -0.168}], "agreement": {"margin": 0.01, "all methods": {"on_each_member's_sign": {"agree": 3, "disagree": 0}, "on_each_pair's_order": {"agree": 3, "disagree": 0}}, "TASK against r²SCAN": {"on_each_member's_sign": {"agree": 3, "disagree": 0}, "on_each_pair's_order": {"agree": 3, "disagree": 0}, "mean_difference": -0.0447, "mean_absolute_difference_as_percent_of_the_mean_size": 54.3, "mean_absolute_difference_in_changes_between_members_as_percent_of_their_mean_size": 34.7}, "LAK against r²SCAN": {"on_each_member's_sign": {"agree": 3, "disagree": 0}, "on_each_pair's_order": {"agree": 3, "disagree": 0}, "mean_difference": -0.0223, "mean_absolute_difference_as_percent_of_the_mean_size": 27.1, "mean_absolute_difference_in_changes_between_members_as_percent_of_their_mean_size": 20.4}, "HSE06 against r²SCAN": {"on_each_member's_sign": {"agree": 2, "disagree": 0}, "on_each_pair's_order": {"agree": 1, "disagree": 0}, "mean_difference": 0.0025, "mean_absolute_difference_as_percent_of_the_mean_size": 2.4, "mean_absolute_difference_in_changes_between_members_as_percent_of_their_mean_size": 1.6}}}, {"quantity": "the lattice's mean linear strain over the dopants' density, in Å³", "methods_and_checks": ["r²SCAN in VASP 6.6.1 (our patched build): the stress of an ordered supercell, relaxed at the undoped lattice, over the host's stiffness. Against measured lattices, for 17 dopants in Si, Ge, diamond, GaAs, GaSb and two oxides, the median error in the strain over the dopants' density was 0.25 Å³, or 9%, with every sign right, which passed our check. In those oxides, Nb's in SrTiO₃ was 1% too large, and Sn's in In₂O₃ 37% too small. It has no layered host."], "members": [{"member": "1.56% of the In sites (3.1×10²⁰ cm⁻³)", "r²SCAN": 1.11}, {"member": "3.12% of the In sites (6.1×10²⁰ cm⁻³)", "r²SCAN": 1.05}, {"member": "6.25% of the In sites (1.2×10²¹ cm⁻³)", "r²SCAN": 1.08}]}]}